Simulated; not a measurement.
{"molecule": "SiF3O", "what": "The cross section and rate for the ionisation of trifluorosiloxy radical by electrons, with its polarisability, in the gas", "formula": "F3OSi", "about": "Each species is calculated as one molecule in vacuum, in its lowest form found. Molecules are chosen to fill series, and some have never been made.", "series": ["The ions of the oxyl radicals EX3O of carbon and silicon, in the gas", "The ions of MOF3, in the gas", "The ions of SiOFₙ, in the gas"], "method": {"structure": "The lowest form found of the neutral, a doublet, from starts that the learned potential OrbMol-v2 proposed. It was relaxed in ωB97X-D3(BJ), in PySCF.", "cross_section": "The binary-encounter-Bethe (BEB) model of Kim and Rudd (Phys. Rev. A 50, 3954), a formula with no fitted constant, on the binding and kinetic energies of Hartree–Fock orbitals from PySCF 2.15.1. Those are in def2-TZVP. The level with the largest share (99%) of the orbital that ωB97X-D3(BJ)'s ion lacks is moved to ωB97M-V's vertical ionisation energy, as is any that lies above that, and the others keep Hartree–Fock's energies, which are often too deep. The rates depend strongly on those levels, so they're rougher than the peak. It's the total over all the ions that a collision gives, but leaves out excitation followed by autoionisation. Orbitals of like energies are listed together. Atoms beyond Ne have that basis uncontracted, and SBKJC core potentials, after Huo and Kim (Chem. Phys. Lett. 319, 576). Ionisation from those cores is left out.", "on_G₀W₀'s_levels": "The same sum, on ωB97X-D3(BJ)'s orbitals in that basis, with their binding energies from PySCF's G₀W₀ (density-fitted, by analytic continuation), and with no level moved. Each estimates a band of the photoelectron spectrum, without spin–orbit coupling, though beyond about 20 eV a real band often breaks up into satellites. Levels that DFT puts deeper than 40 eV only keep DFT's energies, and are marked so. A level's make-up is Löwdin's, in the free atoms' orbitals. Each spin has levels of its own, which only roughly stand for the ion's multiplets.", "dipole_and_polarisability": "ωB97M-V without its VV10 term, in PySCF, with all electrons in x2c-TZVPPall and diffuse functions. The polarisability is the electronic part alone, from the dipole in small static fields."}, "checks_against_measurements": ["On 13 measured peak cross sections of main-group molecules (etchants, CO2 and halides of Si, Ga, Ge and Sn), BEB on Hartree–Fock's levels is off by a mean of 1.54 Å² (20.6%), and it misses the limits that were set beforehand (20% in values, 50% in their differences, and 85% of those with the right sign). Its mean signed error is -9.8%, and its largest is 3.71 Å². Its differences between related molecules are 38% off, and 10 of the 11 that are clearly not zero have the right sign. On those 13, BEB on G₀W₀'s levels is off by 22.7%, and misses the limits too. On 7 more (alcohols, oxides of nitrogen and C2H2), which are too few to judge, the two are off by 12.5% and 20.6%, or 16.1% and 19.5% with a rough value for SiMe4.", "The rates, and the cross sections away from the peak, aren't checked.", "On 240 measured photoelectron bands up to 20 eV, of 50 small closed-shell molecules with no metal (matched in order), G₀W₀ is off by a mean of 0.24 eV (1.6%) and at most 1.0 eV, which passes the limit of 3% that was set beforehand. On 58 measured first bands of closed shells, many with heavy atoms, G₀W₀ is off by a mean of 0.15 eV (1.3%) and at most 0.5 eV, which passes the limit of 3% that was set beforehand. Radicals' aren't checked.", "On 16 measured polarisabilities (of hydrides, halides, three metallocenes and OsO4), ωB97M-V is off by a mean of 0.31 Å³ (3.6%), which passes the limit of 6% that was set beforehand, as do its trends. It had no case like this one, so this counts as unchecked."], "vertical_ionisation_energy_eV": {"ωB97M-V": 13.66, "PBE0-D3(BJ)": 13.49, "r²SCAN-D4": 13.23, "B2GP-PLYP-D3(BJ)": 13.74, "CCSD(T)": 13.77}, "Hartree–Fock_orbitals_[binding_eV,kinetic_eV,electrons]": [[15.2, 62.9, 1, "moved to the ionisation energy"], [16.4, 66.9, 1], [16.9, 66.1, 1], [17.9, 70.3, 1], [18.4, 85.9, 3], [19.0, 84.4, 3], [19.5, 81.1, 4], [20.0, 75.1, 2], [20.4, 72.1, 1], [21.1, 76.6, 4], [23.0, 70.7, 2], [34.3, 73.4, 1], [38.6, 79.4, 1], [44.7, 102.3, 6], [562.0, 794.6, 2], [716.7, 1013.4, 6]], "BEB_cross_section_Å²": {"15 eV": 0.0275, "20 eV": 0.315, "30 eV": 2.06, "50 eV": 4.21, "70 eV": 5.21, "100 eV": 5.74, "200 eV": 5.4, "500 eV": 3.62, "1000 eV": 2.32}, "its_peak": {"eV": 120, "Å²": 5.8}, "BEB_rate_coefficient_for_Maxwellian_electrons_m³_per_s": {"kT = 2 eV": {"value": 6.9e-18, "with_the_methods'_highest_and_lowest_ionisation_energies": [6.6e-18, 8e-18]}, "kT = 3 eV": {"value": 1.4e-16, "with_the_methods'_highest_and_lowest_ionisation_energies": [1.4e-16, 1.5e-16]}, "kT = 5 eV": {"value": 2e-15, "with_the_methods'_highest_and_lowest_ionisation_energies": [2e-15, 2e-15]}, "kT = 10 eV": {"value": 1.9e-14, "with_the_methods'_highest_and_lowest_ionisation_energies": [1.9e-14, 2e-14]}}, "on_G₀W₀'s_levels": {"G₀W₀_levels_[binding_eV,kinetic_eV,electrons,make-up]": [[13.9, 65.8, 1, "88% O 2p"], [14.7, 69.1, 1, "86% O 2p"], [15.6, 70.1, 1, "71% O 2p, 23% F 2p"], [16.2, 76.8, 2, "60% O 2p, 37% F 2p"], [16.4, 90.6, 2, "100% F 2p"], [17.0, 84.4, 3, "93% F 2p"], [17.6, 81.6, 4, "92% F 2p"], [17.7, 77.8, 1, "86% F 2p"], [18.4, 70.9, 2, "72% F 2p"], [19.2, 77.4, 4, "87% F 2p"], [21.0, 71.3, 2, "73% F 2p"], [31.0, 75.4, 1, "80% O 2s"], [33.0, 79.3, 1, "82% O 2s"], [38.5, 105.6, 4, "88% F 2s"], [39.4, 96.5, 2, "81% F 2s"], [525.5, 793.9, 2, "100% O 1s", "DFT's"], [674.9, 1012.9, 6, "100% F 1s", "DFT's"]], "BEB_cross_section_Å²": {"15 eV": 0.0244, "20 eV": 0.703, "30 eV": 2.82, "50 eV": 5.22, "70 eV": 6.26, "100 eV": 6.76, "200 eV": 6.23, "500 eV": 4.12, "1000 eV": 2.63}, "its_peak": {"eV": 114, "Å²": 6.8}, "BEB_rate_coefficient_for_Maxwellian_electrons_m³_per_s": {"kT = 2 eV": 1.2e-17, "kT = 3 eV": 2.3e-16, "kT = 5 eV": 3e-15, "kT = 10 eV": 2.6e-14}, "agreement": "Its first level, at 13.93 eV, is 2% above ωB97M-V's vertical ionisation energy. Its peak is 17% above that on Hartree–Fock's levels, and its rate at kT = 3 eV is 70% above theirs."}, "in_ωB97M-V": {"dipole_moment_D": 0.13, "mean_polarisability_Å³": 3.81}, "atoms_in_ωB97X-D3(BJ)_Å": "Si 0.000 0.000 0.000; O 1.178 -0.903 -0.734; F 0.430 1.505 0.135; F -0.317 -0.531 1.444; F -1.267 -0.127 -0.919", "run_times": ["ωB97X-D3(BJ) relaxations of a neutral species, with its vibrations, and its single points in four functionals and with spin–orbit coupling, and its ions at that structure, its Hartree–Fock orbitals and its dipole in small fields, in PySCF (5 atoms): 300 s on 4 vCPUs (Intel Xeon).", "ωB97X-D3(BJ) single points of a neutral and its cation, with the neutral's Hartree–Fock orbitals and G0W0 levels, in PySCF (5 atoms): 47 s on 4 vCPUs (AMD EPYC)."]}